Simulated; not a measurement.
{"step": "CH3CCH* → CH3CC* + H*", "face": "Ru(0001)", "about": "Part of a network of reactions for the thermal atomic layer deposition of Ru on itself. The slab was cut from the crystal at rev-vdW-DF2's lattice (a = 2.711, c = 4.276 Å), and is 6.4 Å thick, with its lowest 50% of atoms held. In rev-vdW-DF2's tests of this slab with Cl, CO and an adatom, a finer k-mesh than the energies' moved an energy of adsorption by up to 0.01 eV (0.5%), a wider cell (where the site was the same) by 0.01 eV (0.6%), and more held layers by 0.07 eV (3.3%), where the percentages are of those energies' mean size.", "method": "Plane-wave PAW DFT in our DFT code. rev-vdW-DF2 made the structures and vibrations, from starts that learned potentials proposed, and r²SCAN+rVV10, optB88-vdW and RPBE are single points on those structures. optB88-vdW is close kin to rev-vdW-DF2, so their agreement shows little, and RPBE has no dispersion, so it binds large fragments too weakly. A star marks what is adsorbed. Each fragment is alone in its cell on a clean face, where a film that grows is crowded and rough. Energies are electronic, with no zero-point energy unless they say so. The slab is Ru64, with its lowest 32 atoms held, in a cell of 1.02 nm² by 22.5 Å, with a dipole correction. Its k-mesh is 2×2 shifted for structures and 3×3 shifted for energies, which are extrapolated from a Gaussian smearing of 0.2 eV. Each energy had a search for lower electronic states. rev-vdW-DF2's also tested for a magnet, and the other methods have spin only where it found one. Wavenumbers are with the slab held still, so by the reduced mass the stretch of a bond to one of its atoms is too low, by up to about half where that atom is much the lighter. Reactants and products are each at their lowest found, and apart, from runs that aren't among those timed here. Free molecules and solids were relaxed in rev-vdW-DF2 too, in cells and meshes of their own, and each method has one cutoff for them and the slab. Atoms count as bonded within 1.22 times the sum of their covalent radii plus 0.1 Å, and hollows of different stacking aren't told apart.", "search": "The learned potential PET-MAD began 18 scans and 40 guesses with the bonds half made, and refined the lowest, which it also tried at 24 other places. Another learned potential climbed from 32 copies of the lowest tops. DFT tried 2 of the lowest paths, and a lower one may exist. Moves between sites and conformers are taken to be faster than the step. One calculator jumped between all these structures, which is the likely cause of any warning on its trajectory's energy.", "known_errors": ["Against 15 barriers of small molecules on Ru, Rh, Ir and NiAl, derived from measurements (three are those of functionals that match molecular beams, one of them RPBE), the mean absolute error was 0.41 eV (46% of the mean size) in rev-vdW-DF2, 0.50 (55%) in r²SCAN+rVV10, 0.35 (39%) in optB88-vdW and 0.16 (18%) in RPBE. On average rev-vdW-DF2 put the 7 from the gas 0.56 eV (77%) too low, the 5 splittings on the surface 0.29 eV (31%) too low and the 3 recombinations 0.28 eV (22%) too high. In rev-vdW-DF2, 29 differences between them of over 0.2 eV (0.87 on average) were 58% off, and 86% had the right sign. So rev-vdW-DF2 missed our pass mark (0.2 eV and 25%, with differences under 50% off and 85% right in sign). RPBE met it. Trends between faces are barely tested. No measured case had a halogen, a precursor or a large ligand, or was on Mo or a silicide.", "A random 162 steps were searched again on PET-MAD alone, about three times as hard and from another seed. In rev-vdW-DF2 its top was over 0.1 eV lower (about 14% of a typical barrier) in 24, and that much higher in 11. Only 10 of the lower ones were converged saddles that lead to the products, and those were at most 0.5 eV lower.", "As a test of the program alone, VASP made r²SCAN+rVV10 single points on the same structures for 1099 steps of smaller fragments without spin. Its barriers differed from our DFT code's by a mean 0.004 eV (0.6% of their mean size), and by at most 0.03."], "outcome": "The top is a saddle that was converged on DFT's forces, with a negative curvature along its mode. DFT relaxations from its two sides gave the structures before and after it. Those could stop at 0.05 eV/Å, so either may be a shelf and no true minimum.", "top_above_the_reactants_eV": {"rev-vdW-DF2": 0.64, "r²SCAN+rVV10": 0.61, "optB88-vdW": 0.68, "RPBE": 0.66, "range": "0.07 eV, 11% of their mean size (0.07 eV without RPBE)"}, "top_above_the_free_molecule_eV": {"rev-vdW-DF2": -2.47, "r²SCAN+rVV10": -2.77, "optB88-vdW": -2.23, "RPBE": -1.45, "range": "1.32 eV, 59% of their mean size (0.54 eV without RPBE)", "signs": "agree"}, "reaction_energy_eV": {"rev-vdW-DF2": -0.12, "r²SCAN+rVV10": -0.2, "optB88-vdW": -0.07, "RPBE": -0.08, "range": "0.13 eV, 111% of their mean size (0.13 eV without RPBE)", "signs": "agree"}, "rates": {"about": "By transition-state theory, at kT/h over the highest in free energy of the top and the two sides, with no tunnelling, diffusion or count of equivalent paths. Where two fragments meet, a constant is per site, and is to be multiplied by both coverages. The adsorbate's atoms vibrate harmonically on a rigid slab, with imaginary modes and those under 50 cm⁻¹ raised to that, which understates the entropy of what is loosely bound.", "°C": [200, 300, 400], "forward": {"rev-vdW-DF2_zero_point_change_to_the_top_eV": -0.13, "rev-vdW-DF2_prefactor_over_the_top_at_300_°C_per_s": "1.3e+13", "log10_rate_constant_per_s": {"rev-vdW-DF2": [7.7, 8.7, 9.4], "r²SCAN+rVV10": [8.0, 8.9, 9.6], "optB88-vdW": [7.2, 8.3, 9.1], "RPBE": [7.4, 8.5, 9.2], "range": [0.8, 0.6, 0.5], "range_without_RPBE": [0.8, 0.6, 0.5]}}, "backward": {"rev-vdW-DF2_zero_point_change_to_the_top_eV": -0.03, "rev-vdW-DF2_prefactor_over_the_top_at_300_°C_per_s": "1.6e+13", "log10_rate_constant_per_s": {"rev-vdW-DF2": [5.4, 6.8, 7.8], "r²SCAN+rVV10": [4.8, 6.3, 7.4], "optB88-vdW": [5.4, 6.8, 7.8], "RPBE": [5.5, 6.9, 7.9], "range": [0.7, 0.6, 0.5], "range_without_RPBE": [0.6, 0.5, 0.4]}}, "from_the_gas": {"about": "Of an ideal gas that is trapped at every collision, and then either leaves or takes this step, on 15 sites a nm².", "collisions_per_site_and_s_at_10_Pa": [13000.0, 12000.0, 11000.0], "log10_chance_per_collision": {"rev-vdW-DF2": [0.0, 0.0, 0.0], "r²SCAN+rVV10": [0.0, 0.0, 0.0], "optB88-vdW": [0.0, 0.0, 0.0], "RPBE": [0.0, 0.0, 0.0], "range": [0.0, 0.0, 0.0], "range_without_RPBE": [0.0, 0.0, 0.0]}}}, "in_rev-vdW-DF2": {"apart": {"CH3CCH*": "C to 3 Ru (×2)", "CH3CC*": "C to 3 Ru (×2)", "H*": "H to 3 Ru"}, "along_the_path": {"before": {"eV_against_the_top_on_the_structures_mesh": -0.66, "parting_C1–H2_Å": 1.1, "bonded": "C to 3 Ru (×2)"}, "top": {"eV_against_the_top_on_the_structures_mesh": 0.0, "parting_C1–H2_Å": 1.59, "bonded": "C to 3 Ru (×2); H to 1 Ru"}, "after": {"eV_against_the_top_on_the_structures_mesh": -0.73, "parting_C1–H2_Å": 3.17, "bonded": "C to 3 Ru (×2); H to 3 Ru"}}, "at_the_top": {"bonds_to_the_slab_Å": {"C1–Ru(s)": [1.96, 2.06, 2.06], "H2–Ru(s)": [1.7], "C3–Ru(s)": [2.24, 2.24, 2.41]}, "own_bonds_Å": {"C1–C3": 1.39, "C3–C4": 1.5, "C4–H5": 1.1, "C4–H6": 1.1, "C4–H7": 1.1}, "bader_charge_e": -0.64, "bader_charges_e": {"C1": -0.48, "H2": -0.03, "C3": -0.28, "C4": 0.06, "H5": 0.03, "H6": 0.02, "H7": 0.03}, "work_function_eV": {"clean": 5.3, "with_it": 4.77}, "d_band_centre_of_the_bonded_atoms_when_clean_eV": -1.46, "largest_move_of_a_slab_atom_Å": 0.13, "wavenumbers_cm-1": "908i 91 117 141 278 306 331 350 414 607 920 964 1030 1341 1387 1412 1425 1718 2926 2987 3021", "structure_Å": "C1 0.00 0.00 1.23; H2 1.28 -0.74 1.81; C3 -1.13 0.65 1.69; C4 -1.61 0.93 3.08; H5 -1.75 -0.02 3.62; H6 -2.56 1.48 3.09; H7 -0.86 1.53 3.62; Ru(s) 1.40 -0.81 0.12; Ru(s) -0.01 1.69 0.04; Ru(s) -1.47 -0.83 0.04; Ru(s) -2.67 1.54 0.06"}}, "notes": ["No barrier was sought between the gas and its adsorbed state."], "run_times": ["a search for a fragment's poses with the learned potential PET-MAD (71 atoms): 198 s on 16 vCPUs (AMD EPYC).", "a search for a step's saddles with the learned potential PET-MAD (71 atoms): 444 s on 16 vCPUs (AMD EPYC).", "rev-vdW-DF2 search for a saddle and its ends in our DFT code, with the learned potential PET-MAD choosing the steps (71 atoms): 406 s on 16 vCPUs (AMD EPYC).", "rev-vdW-DF2 relaxation of a slab in our DFT code (64 atoms): 29 s on 16 vCPUs (AMD EPYC).", "rev-vdW-DF2 single point on a slab in our DFT code, with a search for lower electronic states, 3 runs (64 to 71 atoms): 16 to 310 s each on 16 vCPUs (AMD EPYC).", "r²SCAN+rVV10 single point on a slab in our DFT code, with a search for lower electronic states, 2 runs (64 to 71 atoms): 106 to 130 s each on 16 vCPUs (AMD EPYC).", "optB88-vdW single point on a slab in our DFT code, with a search for lower electronic states, 2 runs (64 to 71 atoms): 32 to 65 s each on 16 vCPUs (AMD EPYC).", "RPBE single point on a slab in our DFT code, with a search for lower electronic states, 2 runs (64 to 71 atoms): 24 to 34 s each on 16 vCPUs (AMD EPYC).", "searches for saddles and their ends with a learned potential, and not DFT (71 atoms): 17 s on one shared H100.", "rev-vdW-DF2 force constants of an adsorbate by finite differences in our DFT code, 2 runs (71 atoms): 208 to 409 s each on 16 vCPUs (AMD EPYC, Intel Xeon)."]}